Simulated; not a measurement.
{"subject": "a clean grain boundary", "material": "Mo (bcc)", "boundary": "Σ25 (710)[001] symmetric tilt boundary", "method": "Plane-wave PAW DFT in our DFT code, at 0 K, without vibrations or spin–orbit coupling. The cell is a periodic bicrystal of 56 atoms, with two equivalent boundaries about 13 Å apart. r²SCAN relaxed its atoms (to 0.01 eV/Å, from a shaken start in place of the program's test for saddles) and its third vector, with the other two held at r²SCAN's bulk lattice. The boundary's energy is the bicrystal's excess over the perfect crystal, on the same k-points in the plane. The work of separation is the energy to part one boundary into two faces in the same repeat, so it has no plastic work and no larger reconstruction. The faces are as the cut leaves them, and may keep part of the boundary. r²SCAN relaxed the faces on a coarser mesh, and their energy is on the bicrystal's. The values in PBEsol and RPBE are single points on r²SCAN's structures, scaled evenly to each method's own bulk volume. The bicrystal's mesh has 96 k-points, a Gaussian smearing of 0.15 eV is extrapolated to none, and the smooth cutoff's middle is 450 eV in r²SCAN, 450 eV in PBEsol and 450 eV in RPBE. The search for lower electronic states was on for these energies.", "search": "Potentials only proposed the structures. 1,969 trials, many with annealing, varied the grains' slide and the boundary's number of atoms, in repeats of up to 2 coincidence cells. Most ran on the learned potential NEP89, and the learned potential PET-MAD ranked the best. The first two searches, which were independent, ended on the same energy. r²SCAN relaxed 3 candidates, and this is the lowest that ended soundly, or the simplest within 0.003 J/m² plus 0.7% of it. The cut is the weakest that the potential found among 37 flat and wavy ones, with the two weakest compared in r²SCAN.", "lab_check": "This sort missed its lab check, of clean boundaries in metals. The median of three of our higher-energy boundaries stood for a polycrystal. The energies were measured hot, and ours are at 0 K. Works of separation are unchecked.", "our_tests": "These are of samples from all our crystals. Of 62 boundaries searched again, about three times as long and from other seeds, 4 fell by 3 to 5% in energy and no other by over 1%. In 30, grains 1.7 times as thick changed the energy by 1.3% on average (at most 6.5%), and the excess volume by 0.03 Å (10% of its mean). Relaxing 13 again, with no symmetry and the program's own tolerances and test for saddles, left 12 within 0.5%, while one grain of the other transformed. On six, VASP's r²SCAN was within 3% of our DFT code's in the work of separation, and in the energy within 4%, or 0.003 J/m² for a twin of 0.02.", "geometry": {"relation": "The upper grain is the lower one turned by 180° about the boundary's normal.", "disorientation_deg": 16.3, "lower_grain's_directions": {"x": "[001]", "y": "[1-70]"}, "r²SCAN_lattice_constants_A": [3.151, 3.151, 3.151], "in_series": ["symmetric tilt about [001], at 16.3° (the tilt angle, which is 0° on (100))"]}, "boundary_energy_J_m2": {"r²SCAN": 1.77, "PBEsol": 1.738, "RPBE": 1.595}, "work_of_separation_J_m2": {"r²SCAN": 5.18, "PBEsol": 5.41, "RPBE": 4.44}, "agreement": "The methods agree on the sign of the boundary's energy, and span 10% of r²SCAN's value. The methods agree on the sign of the work of separation, and span 19% of r²SCAN's value.", "r²SCAN_form": {"about": "A bond joins atoms within 3.8 Å. An atom is disturbed if its nearest shells, of twelve or more atoms, lie, as a root mean square, over a tenth of the shortest bond from their places in either grain. A hole's radius is the distance from its middle to the nearest nucleus. Counts are for one boundary.", "excess_volume_A3_per_A2": 0.18, "repeat_in_coincidence_cells": 1, "repeat's_area_A2": 35.1, "the_boundary's_plane_is": "a mirror", "disturbed_atoms_per_nm2": 19.9, "net_bonds_missing_per_nm2": 8.5, "bonds_cut_in_separation_per_nm2": 54.1, "shortest_distances_A": {"bicrystal": {"Mo–Mo": 2.56}, "bulk": {"Mo–Mo": 2.73}}, "roomiest_hole's_radius_A": {"bicrystal": 2.33, "bulk": 1.76}}, "r²SCAN_sites": {"about": "The 11 most disturbed of the boundary's unlike sites, and then the bulk's.", "columns": ["element", "height_over_the_boundary_A", "in_each_repeat", "bonds", "shortest_bond_A", "mean_bond_A", "voronoi_volume_A3", "bader_charge_e"], "rows": [["Mo", 1.28, 2, 12, 2.56, 2.86, 16.0, -0.04], ["Mo", 0.0, 1, 15, 2.86, 3.11, 19.2, 0.09], ["Mo", 0.0, 1, 13, 2.64, 2.83, 14.8, -0.04], ["Mo", 2.24, 2, 13, 2.57, 2.92, 16.5, -0.06], ["Mo", 0.0, 1, 14, 2.7, 2.92, 15.8, 0.01], ["Mo", 1.63, 2, 14, 2.7, 2.96, 16.5, 0.01], ["Mo", 1.56, 2, 14, 2.64, 2.9, 15.3, 0.01], ["Mo", 3.5, 2, 14, 2.64, 2.94, 15.8, 0.0], ["Mo", 3.18, 2, 14, 2.64, 2.92, 15.7, 0.0], ["Mo", 2.96, 2, 14, 2.66, 2.89, 15.3, 0.0], ["Mo", 4.2, 2, 14, 2.64, 2.9, 15.6, 0.02], ["Mo", "bulk", null, 14, 2.73, 2.91, 15.6, 0.0]]}, "r²SCAN_other_forms": [{"repeat_in_coincidence_cells": 1, "boundary_energy_J_m2": 1.941, "excess_volume_A3_per_A2": 0.18}], "r²SCAN_structure": {"about": "The relaxed bicrystal, in Cartesian Å. One boundary lies at z = 12.65, and the other at about 0.", "cell": [[3.151, 0.0, 0.0], [-1.575, 11.14, 0.0], [0.0, 0.0, 25.302]], "atoms": ["Mo 2.36 1.57 0.00", "Mo -0.79 7.89 0.00", "Mo 2.36 4.78 0.00", "Mo 0.79 9.67 1.28", "Mo 0.79 6.46 1.56", "Mo 0.79 3.32 1.63", "Mo 0.79 0.33 2.24", "Mo -0.79 8.25 2.96", "Mo 2.36 5.09 3.18", "Mo 2.36 2.02 3.50", "Mo 0.79 10.05 4.20", "Mo 0.79 6.90 4.63", "Mo 0.79 3.77 4.89", "Mo 0.79 0.67 5.37", "Mo -0.79 8.70 5.99", "Mo -0.79 5.57 6.33", "Mo 2.36 2.44 6.66", "Mo 0.79 10.47 7.28", "Mo 0.79 7.37 7.76", "Mo 0.79 4.24 8.02", "Mo 0.79 1.09 8.45", "Mo -0.79 9.12 9.15", "Mo -0.79 6.05 9.47", "Mo 2.36 2.89 9.69", "Mo 0.79 10.81 10.42", "Mo 0.79 7.82 11.02", "Mo 0.79 4.68 11.09", "Mo 0.79 1.47 11.37", "Mo -0.79 9.57 12.65", "Mo 2.36 3.25 12.65", "Mo -0.79 6.36 12.65", "Mo 0.79 1.47 13.93", "Mo 0.79 4.68 14.21", "Mo 0.79 7.82 14.28", "Mo 0.79 10.81 14.89", "Mo 2.36 2.89 15.61", "Mo -0.79 6.05 15.83", "Mo -0.79 9.12 16.16", "Mo 0.79 1.09 16.85", "Mo 0.79 4.24 17.28", "Mo 0.79 7.37 17.54", "Mo 0.79 10.47 18.02", "Mo 2.36 2.44 18.64", "Mo -0.79 5.57 18.98", "Mo -0.79 8.70 19.31", "Mo 0.79 0.67 19.93", "Mo 0.79 3.77 20.42", "Mo 0.79 6.90 20.67", "Mo 0.79 10.05 21.10", "Mo 2.36 2.02 21.80", "Mo 2.36 5.09 22.12", "Mo -0.79 8.25 22.34", "Mo 0.79 0.33 23.07", "Mo 0.79 3.32 23.68", "Mo 0.79 6.46 23.75", "Mo 0.79 9.67 24.02"]}, "run_times": ["search for the boundary's low forms, on the learned potential NEP89 (in LAMMPS) and the learned potential PET-MAD, 2 runs: 282 to 455 s each on 16 vCPUs (AMD EPYC).", "r²SCAN relaxation of the bulk, in our DFT code (1 atoms): 12 s on 16 vCPUs (AMD EPYC).", "r²SCAN relaxation of one form of the boundary, with single points of it and of the perfect crystal, in our DFT code, 3 runs (54 to 56 atoms): 142 to 184 s each on 16 vCPUs (AMD EPYC).", "r²SCAN single points of the bicrystal and the perfect crystal, in our DFT code, 2 runs (54 to 56 atoms): 564 to 891 s each on 16 vCPUs (AMD EPYC).", "search for the weakest cut, on the learned potential PET-MAD (56 atoms): 30 s on 16 vCPUs (AMD EPYC).", "r²SCAN relaxation and single point of the cleaved cell, in our DFT code, 2 runs (56 atoms): 1,072 to 1,753 s each on 16 vCPUs (AMD EPYC).", "PBEsol relaxation of the bulk, in our DFT code (1 atoms): 13 s on 16 vCPUs (AMD EPYC).", "PBEsol single points of the bicrystal and the perfect crystal, in our DFT code (56 atoms): 281 s on 16 vCPUs (AMD EPYC).", "PBEsol single point of the cleaved cell, in our DFT code (56 atoms): 475 s on 16 vCPUs (AMD EPYC).", "RPBE relaxation of the bulk, in our DFT code (1 atoms): 13 s on 16 vCPUs (AMD EPYC).", "RPBE single points of the bicrystal and the perfect crystal, in our DFT code (56 atoms): 366 s on 16 vCPUs (AMD EPYC).", "RPBE single point of the cleaved cell, in our DFT code (56 atoms): 352 s on 16 vCPUs (AMD EPYC)."]}